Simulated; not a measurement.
{"formula": "Zr2Cu2Si3", "space_group": "Cmcm", "property": "plasma frequency and Fermi velocity", "method": {"name": "r²SCAN", "program": "The DFT code and BoltzTraP2 26.3.1", "known_error": "In our tests on 28 metals, its plasma frequencies missed the measured ones by 13% in the median and were mostly too high, most of all in the magnets Fe and FeSn, at 1.7 and 2.6 times the measured."}, "notes": ["BoltzTraP2 interpolated the bands from 452 irreducible k-points. The sums over the Fermi surface are at 300 K, without spin–orbit coupling. The plasma frequency is Drude's, unscreened. All electrons are taken to have one mean free path λ, which isn't calculated. Correlations that make electrons heavier are left out."], "structure": {"cell": {"a": 3.854, "b": 16.925, "c": 6.527}, "sites": [["Zr", "4c", 0, 0.0501, 0.25], ["Zr", "4c", 0, 0.8475, 0.25], ["Cu", "8f", 0, 0.3106, 0.5607], ["Si", "4c", 0, 0.2229, 0.25], ["Si", "8f", 0, 0.4375, 0.068]], "relaxed_in": "r²SCAN", "starting_structure": "a calculated one from the Alexandria database"}, "values": {"plasma_frequency_eV": 2.63, "rms_fermi_velocity_1e5_m_per_s": 3.69, "resistivity_times_mean_free_path_1e-16_ohm_m2": 29.6, "lowest_plasma_frequency_eV": 2.18, "highest_plasma_frequency_eV": 2.83, "resistivity_times_mean_free_path_along_best_axis_1e-16_ohm_m2": 25.1, "resistivity_times_mean_free_path_along_worst_axis_1e-16_ohm_m2": 41.0}, "ground_state": {"method": "r²SCAN", "program": "dft", "energy_above_hull_meV_per_atom": 46, "magnetic_order": "none"}, "notes_on_the_results": {"notes": ["The plasma frequency is 2.83 eV along a, 2.83 along c and 2.18 along b, with a root mean square of 2.63. On their own k-mesh, these sums have 0.30 states per eV and atom at the Fermi level.", "The resistivity times λ is 25.1 × 10⁻¹⁶ Ω m² along a, 26.9 along c and 41.0 along b, with a harmonic mean of 29.6."]}, "run_times": {"this_property": ["r²SCAN single point with band energies, 5 runs (14 atoms, 240 k-points): from 11 s (bands at 80 k-points) to 18 s (bands at 452 k-points) on 16 vCPUs (AMD EPYC), summing to 72 s.", "BoltzTraP2, band interpolation and Boltzmann transport, 3 runs (14 atoms, 6 bands): from 3 s (186 irreducible k-points) to 5 s (452 irreducible k-points) on 4 vCPUs, summing to 13 s.", "Together these used 20 vCPU-minutes."]}}